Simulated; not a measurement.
{"formula": "Hf4IrPd", "space_group": "P4/mcc", "property": "optical response and colour of a metal", "method": {"name": "r²SCAN", "program": "dft", "known_error": "In our tests on 21 metals, its reflectance near 633 nm missed the measured one by 4 percentage points in the median, but by 19 to 28 in copper, TiN and AuAl₂, and in an earlier test by 38 in VN."}, "notes": ["The spectrum is that of independent particles, without local fields or spin–orbit coupling. The free electrons' damping isn't calculated, but taken as 0.1 eV. The transitions between bands are smeared by 0.1 eV, and their lifetimes, which would smooth peaks and dips, are left out.", "A reflectance is a flat surface's at normal incidence, and the colour is that of its mirror reflection in daylight. They and ε are means over polarisations. The film is free-standing and has that mean ε, and the sunlight is AM1.5G. The sphere is far smaller than the wavelength, and a value for a range is a mean over photon energy.", "The lowest plasmon is taken as the first energy at which ε₁ rises through zero with an ε₂ under 2, or under 5 if that zero is sharp. The strongest peak of energy loss can lie far higher. Over 8 eV ε₁ often grazes zero, so the plasmon can be many eV wide, and another zero could have counted. Its energy hasn't been tested against measurement."], "values": {"unscreened_plasma_energy_of_free_electrons_eV": 2.19, "least_unscreened_plasma_energy_over_polarisations_eV": 2.02, "polarisation_of_plasmon_and_onset": "along c", "lowest_plasmon_eV": 15.44, "interband_onset_eV": null, "reflectance_percent": {"450 nm": 51, "550 nm": 53, "633 nm": 58, "650 nm": 58}, "permittivity_at_633_nm": {"ε1": -4.6, "ε2": 19}, "interband_ε2": {"0.5 eV": 106, "0.75 eV": 72, "1 eV": 55, "1.25 eV": 44, "1.5 eV": 29, "2 eV": 18, "3 eV": 11, "5 eV": 9.3}, "plasmonic_quality_−ε1/ε2_at_633_nm": 0.25, "colour_CIELAB": {"L*": 78, "a*": 2, "b*": 3, "C*": 3}, "sunlight_absorbed_by_an_opaque_piece_percent": 39, "daylight_through_a_10_nm_film_percent": 26, "width_of_hyperbolic_range_eV": 0.0, "absorption_of_a_small_sphere_in_water_um2_per_um3": {"400 to 700 nm": 17, "700 to 1350 nm": 4.3}, "mean_interband_ε2_from_800_to_2500_nm": 57}, "structure": {"cell": {"a": 6.514, "c": 5.565}, "sites": [["Hf", "8m", 0.1592, 0.3298, 0], ["Ir", "2a", 0, 0, 0.25], ["Pd", "2c", 0.5, 0.5, 0.25]], "relaxed_in": "r²SCAN", "starting_structure": "a guess, made by putting other elements into a known structure and scaling its cell"}, "ground_state": {"method": "r²SCAN", "program": "dft", "energy_above_hull_meV_per_atom": 71, "magnetic_order": "none"}, "notes_on_the_results": {"notes": ["The free electrons' plasma energy is 2.19 eV (2.0 across c and 2.5 along c). The plasmon is given for light polarised along c, where the crystal conducts best. That polarisation's ε₁ first rises through zero at 0.67 eV, but with an ε₂ of 53 that is too damped to count as a plasmon. The lowest zero that is sharp, or has little loss, is the plasmon at 15.44 eV.", "For light polarised along c, the ε₂ of the transitions between bands is already over 1 at 0.3 eV, the lowest energy that is looked at, so no onset is given. A clear window, in which it stays under 1 just above the plasmon, is looked for only where the plasmon lies under 5 eV.", "The absorption of a small sphere of it in water has no strong, clear peak between 0.5 and 5 eV, but rises to 53 μm² per μm³ by 5 eV. The sphere's plasmon needs ε₁ near −3.5 and a small ε₂.", "From 2.77 eV to 3.55 eV, ε₁ is negative for one polarisation and positive for another, and that is the widest of several such stretches. But to count as hyperbolic it has to be larger in size than ε₂ in both, and no such range is 0.05 eV wide. Within that stretch it comes nearest at 3.12 eV, where ε is −2.5 + 10i across c and 2.6 + 10i along c."]}, "run_times": {"this_property": ["r²SCAN single point with independent-particle optics (12 atoms, 250 k-points, 269 bands, k·p interpolation between the k-points): 4.4 min on 4 vCPUs (Intel Xeon)."]}}